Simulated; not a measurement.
{"conductor": "Mo (bcc)", "boundary": "Σ59 (553)[1-10] symmetric tilt boundary", "disorientation_deg": 46.0, "series": ["The resistance of grain boundaries in Mo (bcc): symmetric tilt about [1-10]", "The resistance of the Σ59 (553)[1-10] symmetric tilt boundary in cubic conductors"], "method": "Landauer transmission at zero bias between two semi-infinite perfect crystals, from plane-wave PAW DFT in our DFT code, in r²SCAN, PBEsol and LAK (the meta-GGA of Lebeda, Aschebrock and Kümmel), all on one structure. The junction's potential comes from a slab of 246 atoms, with about 15 Å or more of each crystal, k-points that span 38 Å or more, a Gaussian smearing of 0.1 eV and no search for lower electronic states. Each crystal's potential comes from a bulk run of its own. The plane waves fade out smoothly around 450 eV in r²SCAN, 300 eV in PBEsol and 570 eV in LAK. The conductance per area, G, is averaged over the electrons' energies at 300 K, with the atoms at rest, and is summed over 281 inequivalent k-points in r²SCAN, which the program refined. With G₁ and G₂ the perfect crystals' ballistic conductances, the specific resistance is 1/G − (1/G₁ + 1/G₂)/2, a formula that takes the arriving electrons' directions to be randomised. 1 fΩ m² is 10⁻¹⁵ Ω m². In r²SCAN, PBEsol and LAK we left out the program's second self-consistent run, at 300 K and on refined k-points.", "structure_found_by": "The clean boundary is flat, ordered and at 0 K. 1,104 trials on interatomic potentials, ranked by the learned potential PET-MAD, proposed its forms. r²SCAN relaxed the best in a periodic bicrystal, whose boundaries are about 14 Å apart, and this is the lowest that ended soundly, or the simplest that ties with it. It was then set between two perfect crystals at r²SCAN's lattice, which were held at the offset of that bicrystal's grains, and r²SCAN relaxed the 21 Å between them again, in a slab with about 7 Å or more of each.", "tests": "On 15 ordered grain boundaries in 11 conductors, 25 Å of each crystal in the slab changed the resistance by at most 0.5%. Relaxing a region about 10 Å thicker around each of those boundaries changed its resistance by at most 2%. As a second code, SIESTA with TBtrans repeated 200 of our smaller ordered boundaries in PBEsol, on the same structures and by the same formula. Of those, 95 had a guest, and 183 were drawn at random. It gave no result on 2 more. Our DFT code's whole resistance differed from SIESTA's by a median 1.3%, and by at most 20%.", "lab_check": "This method missed its lab check. As a share of what measured polycrystals show for each boundary crossed, which is itself uncertain by up to twofold, the median resistance of clean coincidence boundaries was about 90% in Al, 20% in Cu and 20% in Ni. Against less certain measurements it was about 50% in Au and 80% in Mo. Aluminium's coherent twin resisted 9 times as much as in its one measurement, in each of two programs. Earlier studies by this method missed too, as real boundaries in bulk metals resisted more than the calculated ones.", "doubts": ["Some of these results are doubtful; see the notes after them."], "results": {"r²SCAN": {"specific_resistance_fOhm_m2": 0.95, "conductance_per_fOhm_m2": 0.5613, "perfect_crystal's_ballistic_conductance_per_fOhm_m2": 1.2, "percent_of_channels_reflected": 53.3, "program's_estimate_of_the_k_sum's_error_in_the_conductance_percent": 1.0}, "PBEsol": {"specific_resistance_fOhm_m2": 0.902, "conductance_per_fOhm_m2": 0.586, "perfect_crystal's_ballistic_conductance_per_fOhm_m2": 1.24, "percent_of_channels_reflected": 52.9, "program's_estimate_of_the_k_sum's_error_in_the_conductance_percent": 1.0}, "LAK": {"specific_resistance_fOhm_m2": 1.01, "conductance_per_fOhm_m2": 0.5339, "perfect_crystal's_ballistic_conductance_per_fOhm_m2": 1.15, "percent_of_channels_reflected": 53.8, "program's_estimate_of_the_k_sum's_error_in_the_conductance_percent": 1.0}}, "range_across_methods_as_percent_of_their_mean": 11.0, "resistivity_that_one_such_boundary_across_a_line_every_10_nm_would_add_uOhm_cm": {"r²SCAN": 9.5, "PBEsol": 9.02, "LAK": 10.1}, "copper_calculated_likewise": {"boundary": "Σ5 (210)[001] symmetric tilt boundary", "specific_resistance_fOhm_m2": {"r²SCAN": 0.142, "PBEsol": 0.14, "LAK": 0.146}, "this_boundary's_over_that": {"r²SCAN": 6.7, "PBEsol": 6.4, "LAK": 6.9}}, "the_boundary": {"about": "In r²SCAN, for the clean boundary in the periodic bicrystal. A bond joins atoms within 3.8 Å. An atom is disturbed if its neighbours lie, as a root mean square, over a tenth of the shortest bond from their places in either grain.", "lattice_constants_A": [3.151, 3.151, 3.151], "energy_J_m2": 2.148, "excess_volume_A3_per_A2": 0.25, "repeat's_area_A2": 76.3, "the_boundary's_plane_is": "no mirror or glide plane", "disturbed_atoms_per_nm2": 27.5, "net_bonds_missing_per_nm2": 9.2, "shortest_distances_A": {"bicrystal": {"Mo–Mo": 2.38}, "bulk": {"Mo–Mo": 2.73}}}, "its_electrons": {"method": "r²SCAN", "percent_reflected_at_0.15_eV_below_the_Fermi_level_at_it_and_0.15_eV_above": [52, 53, 55], "least_and_most_Bader_charge_e": {"between_the_crystals": {"Mo": [-0.23, 0.12]}, "in_the_lower_crystal": {"Mo": 0.01}}}, "structure": {"repeat_in_the_plane_A": [[4.4559, 0.0, 0.0], [-2.2279, 17.1131, 0.0]], "lower_crystal": {"fills_the_heights_below_A": 4.021, "vectors_A": [[-4.4559, 0.0, 0.0], [2.2279, -17.1131, 0.0], [0.0, 5.2209, 0.2051]], "atoms_A": [["Mo", 0.0, 1.308, 7.2]]}, "atoms_between_A": [["Mo", 2.228, 8.562, 4.131], ["Mo", 2.228, 13.775, 4.335], ["Mo", 0.0, 1.88, 4.531], ["Mo", 0.0, 7.116, 4.74], ["Mo", 0.0, 12.341, 4.962], ["Mo", 2.228, 0.434, 5.143], ["Mo", 2.228, 5.668, 5.34], ["Mo", 2.228, 10.895, 5.573], ["Mo", 2.228, 16.093, 5.771], ["Mo", 0.0, 4.203, 5.951], ["Mo", 0.0, 9.451, 6.179], ["Mo", 0.0, 14.653, 6.39], ["Mo", 2.228, 2.75, 6.563], ["Mo", 2.228, 8.004, 6.782], ["Mo", 2.228, 13.21, 7.026], ["Mo", 0.0, 1.29, 7.183], ["Mo", 0.0, 6.544, 7.372], ["Mo", 0.0, 11.771, 7.641], ["Mo", 0.0, 16.952, 7.823], ["Mo", 2.228, 5.074, 7.983], ["Mo", 2.228, 10.33, 8.249], ["Mo", 2.228, 15.503, 8.456], ["Mo", 0.0, 3.61, 8.591], ["Mo", 0.0, 8.891, 8.843], ["Mo", 0.0, 14.069, 9.097], ["Mo", 2.228, 2.147, 9.223], ["Mo", 2.228, 7.413, 9.419], ["Mo", 2.228, 12.618, 9.727], ["Mo", 0.0, 0.696, 9.855], ["Mo", 0.0, 5.946, 9.977], ["Mo", 0.0, 11.206, 10.353], ["Mo", 0.0, 16.362, 10.526], ["Mo", 2.228, 4.468, 10.631], ["Mo", 2.228, 9.763, 10.971], ["Mo", 2.228, 14.923, 11.157], ["Mo", 0.0, 3.029, 11.222], ["Mo", 0.0, 8.329, 11.397], ["Mo", 0.0, 13.477, 11.815], ["Mo", 2.228, 1.568, 11.903], ["Mo", 2.228, 6.792, 12.01], ["Mo", 2.228, 12.019, 12.425], ["Mo", 0.0, 0.123, 12.475], ["Mo", 0.0, 5.332, 12.512], ["Mo", 0.0, 10.619, 13.234], ["Mo", 0.0, 15.766, 13.354], ["Mo", 2.228, 3.87, 13.403], ["Mo", 2.228, 9.11, 13.661], ["Mo", 2.228, 14.351, 13.686], ["Mo", 0.0, 2.457, 13.702], ["Mo", 0.0, 7.625, 13.731], ["Mo", 0.0, 5.054, 14.991], ["Mo", 2.228, 16.96, 15.004], ["Mo", 2.228, 11.719, 15.025], ["Mo", 2.228, 6.491, 15.225], ["Mo", 2.228, 1.261, 15.308], ["Mo", 0.0, 13.138, 15.384], ["Mo", 0.0, 8.051, 16.078], ["Mo", 0.0, 2.731, 16.21], ["Mo", 2.228, 14.624, 16.245], ["Mo", 2.228, 9.473, 16.471], ["Mo", 2.228, 4.184, 16.749], ["Mo", 0.0, 16.067, 16.825], ["Mo", 0.0, 10.92, 16.973], ["Mo", 0.0, 5.671, 17.409], ["Mo", 0.0, 0.423, 17.505], ["Mo", 2.228, 12.347, 17.614], ["Mo", 2.228, 7.109, 17.948], ["Mo", 2.228, 1.851, 18.117], ["Mo", 0.0, 13.772, 18.235], ["Mo", 0.0, 8.591, 18.573], ["Mo", 0.0, 3.31, 18.792], ["Mo", 2.228, 15.214, 18.897], ["Mo", 2.228, 10.036, 19.111], ["Mo", 2.228, 4.771, 19.388], ["Mo", 0.0, 16.654, 19.531], ["Mo", 0.0, 11.487, 19.709], ["Mo", 0.0, 6.247, 20.0], ["Mo", 0.0, 0.996, 20.171], ["Mo", 2.228, 12.914, 20.325], ["Mo", 2.228, 7.702, 20.601], ["Mo", 2.228, 2.445, 20.801], ["Mo", 0.0, 14.356, 20.954], ["Mo", 0.0, 9.166, 21.191], ["Mo", 0.0, 3.907, 21.426], ["Mo", 2.228, 15.798, 21.591], ["Mo", 2.228, 10.613, 21.784], ["Mo", 2.228, 5.371, 22.03], ["Mo", 2.228, 0.137, 22.216], ["Mo", 0.0, 12.055, 22.408], ["Mo", 0.0, 6.822, 22.637], ["Mo", 0.0, 1.583, 22.837], ["Mo", 2.228, 13.491, 23.021], ["Mo", 2.228, 8.278, 23.247], ["Mo", 2.228, 3.04, 23.458], ["Mo", 0.0, 14.939, 23.647], ["Mo", 0.0, 9.729, 23.843], ["Mo", 0.0, 4.49, 24.063], ["Mo", 2.228, 16.379, 24.26], ["Mo", 2.228, 11.166, 24.464], ["Mo", 2.228, 5.939, 24.675]], "upper_crystal": {"fills_the_heights_above_A": 24.778, "vectors_A": [[4.4559, 0.0, 0.0], [-2.2279, 17.1131, 0.0], [0.0, -5.2209, 0.2051]], "atoms_A": [["Mo", 2.228, 15.805, 21.599]]}}, "notes_on_the_results": {"doubts": ["In the transmission's longer slab r²SCAN leaves a force of 0.12 eV/Å on a relaxed atom."]}, "run_times": ["r²SCAN relaxation between two leads, in our DFT code (168 atoms): 333 s on 32 vCPUs (AMD EPYC).", "r²SCAN transmission in our DFT code (246 atoms): 9,696 s on 32 vCPUs (Intel Xeon).", "PBEsol transmission in our DFT code (246 atoms): 4,847 s on 32 vCPUs (AMD EPYC).", "LAK transmission in our DFT code, in which at least one calculation stopped for want of memory (246 atoms): 1,077 s on 32 vCPUs (AMD EPYC 9755).", "LAK transmission in our DFT code (246 atoms): 440 s on one H100."]}